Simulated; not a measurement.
{"formula": "La3Y4S8", "space_group": "C2/m", "property": "electric field gradients and quadrupole couplings", "method": {"name": "r²SCAN", "program": "dft", "known_error": "In our tests on 74 crystals, 83 quadrupole couplings of various elements lay typically 10% from the measured ones, and within 25% four times in five, though small ones can be far off."}, "notes": ["The gradients are for atoms at rest. Vzz is the tensor's principal value of largest size. A coupling is the size of eQVzz/h, for the isotope's tabulated quadrupole moment Q (Stone, IAEA, INDC(NDS)-0833, 2021). A site's number counts its element's sites in the structure's order."], "caution": "Some of these results are doubtful; see the notes after them.", "values": {"sites": {"La1": {"Vzz_1e21_V_per_m2": 1.66, "asymmetry": 0.94, "Vzz_axis": "along c", "isotope": "139La", "quadrupole_coupling_size_MHz": 8.28, "highest_NQR_line_MHz": 1.6}, "La2": {"Vzz_1e21_V_per_m2": -2.41, "asymmetry": 0.74, "Vzz_axis": "at 44° to its shortest bond (to S)", "isotope": "139La", "quadrupole_coupling_size_MHz": 12.0, "highest_NQR_line_MHz": 2.42}, "Y1": {"Vzz_1e21_V_per_m2": -0.72, "asymmetry": 0.98}, "Y2": {"Vzz_1e21_V_per_m2": 1.06, "asymmetry": 0.93}, "Y3": {"Vzz_1e21_V_per_m2": 0.64, "asymmetry": 0.72}, "S1": {"Vzz_1e21_V_per_m2": -2.84, "asymmetry": 0.98, "isotope": "33S", "quadrupole_coupling_size_MHz": 4.76, "highest_NQR_line_MHz": 2.74}, "S2": {"Vzz_1e21_V_per_m2": 3.0, "asymmetry": 0.7, "isotope": "33S", "quadrupole_coupling_size_MHz": 5.03, "highest_NQR_line_MHz": 2.71}, "S3": {"Vzz_1e21_V_per_m2": 2.03, "asymmetry": 0.36, "isotope": "33S", "quadrupole_coupling_size_MHz": 3.41, "highest_NQR_line_MHz": 1.74}, "S4": {"Vzz_1e21_V_per_m2": -1.59, "asymmetry": 0.57, "isotope": "33S", "quadrupole_coupling_size_MHz": 2.66, "highest_NQR_line_MHz": 1.4}}}, "structure": {"cell": {"a": 11.382, "b": 11.391, "c": 7.998, "beta": 134.56}, "sites": [["La", "2a", 0, 0, 0], ["La", "4e", 0.25, 0.25, 0], ["Y", "2b", 0, 0.5, 0], ["Y", "2d", 0, 0.5, 0.5], ["Y", "4f", 0.25, 0.25, 0.5], ["S", "4g", 0, 0.2568, 0], ["S", "4h", 0, 0.2569, 0.5], ["S", "4i", 0.2618, 0, 0.5125], ["S", "4i", 0.2652, 0, 0.0164]], "relaxed_in": "r²SCAN", "starting_structure": "a calculated one from the Alexandria database"}, "ground_state": {"method": "r²SCAN", "program": "dft", "energy_above_hull_meV_per_atom": 41, "magnetic_order": "none"}, "notes_on_the_results": {"notes": ["At La1, a coarser mesh of k-points changes the gradient by 7%.", "At Y1, Y2, Y3, S1, S2, S3 and S4, a coarser mesh of k-points may change the gradient by up to a quarter, or by 0.04 × 10²¹ V/m² where it is small.", "Where the asymmetry is near 1, Vzz's sign and axis say little."]}, "run_times": {"this_property": ["r²SCAN single point with electric field gradients, 2 runs (15 atoms): 14 s (252 k-points) and 23 s (8×8×8 k-mesh) on 16 vCPUs (AMD EPYC)."]}}